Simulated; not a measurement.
{"title": "The residual resistivity of NiSi (MnP type) with S on sites of Si, 6.2 for each 100 of all its sites, which is 12% of its Si sites", "composition, at.%": {"Ni": 50.0, "Si": 43.8, "S": 6.2}, "the perfect crystal": "NiSi (MnP type), Pnma (62)", "series": ["The residual resistivity of NiSi (MnP type) with S on sites of Si", "The residual resistivity of NiSi (MnP type) with defects, about 6 for each 100 of all the crystal's sites", "The residual resistivity of silicides with S on sites of Si, about 6 for each 100 of all the crystal's sites"], "method": "The Kubo–Greenwood formula, summed by our own script on the levels and velocities of plane-wave PAW DFT in VASP 6.6.1, in r²SCAN, PBEsol and LDA, all on structures that PBEsol relaxed at 400 eV on 2×2×2 k-points. Each method has one self-consistent run on each cell, on 8 other inequivalent k-points, at 400 eV, with a Gaussian smearing of 0.1 eV and the PBE PAW datasets Si, S and Ni. These cells have no spin, since PBEsol, begun with parallel moments, had kept none over 0.15 μB by the end of its relaxation, though its iterations can lose weak ones. A periodic cell conducts perfectly by itself, so each one's conductivity, as a mean over directions, was summed with an added scattering rate η of 0.1 to 0.5 eV (a Lorentzian's half width), and fitted to 1/(ρ + aη) + cη. The result is the cells' mean ρ, and the extrapolation is our own. The atoms are at rest, so it leaves out phonons, as well as grain boundaries, surfaces, spin–orbit coupling and localisation beyond the cell.", "structures found by": "Three supercells of different shapes each had 96 Ni and 96 Si sites. In each, 12 random Si atoms were replaced by S. Each cell was shaken and relaxed on the learned potential PET-MAD, and PBEsol then relaxed its atoms and its cell. The disorder is frozen in, and wasn't annealed. We didn't calculate whether the crystal would hold so much, or would hold it in this form, so a real film may instead have other defects, clusters or a second phase.", "our tests": "We compared about 680 of our results with about 3 defects for each 100 sites, in PBEsol, with the dilute limit by another method and program, which they needn't match exactly. In hosts with ample carriers, about 530 defects with no spin gave a median of 0.99 times that limit, with four fifths between 0.78 and 1.22 times, and all between 0.3 and 2.5. Another 70 weak scatterers, whose limit is under 5 µΩ·cm, gave 0.8 to 2.3 times, and 34 that were run with spin 0.2 to 1.9. In semimetals and other hosts with few carriers, 46 gave 0.1 to 3.3 times. That leaves out the cases that we call unresolved and ten whose guests lay in another place, and no larger amount was compared. The functionals share these errors, so their spread is no bound on them.", "lab check": "This method narrowly passed its lab check on crystals. r²SCAN (or PBEsol, for three with moments) was off by a factor of 1.32 on average, where our limit for passing is 1.35, against the measured residual resistivities of 21 crystals with 2 to 26% of vacancies or solutes. It gave 0.6 to 1.3 times the measured value, but 3.5 times for one nitride whose perfect crystal is unstable. It put in the right order all ten pairs that differ only in amount, and whose measured values differ by over 20%. None had interstitials or exchanged atoms, and none was of NiAl, TiN, Ru, Mo, Rh or Ir.", "results": {"r²SCAN": {"the residual resistivity, in µΩ·cm": 75.1, "the same from each cell alone, µΩ·cm": [80.5, 73.6, 71.2], "the same from η of 0.2 to 0.6 eV, µΩ·cm": 77.6, "the same for the perfect crystal, which should give zero, µΩ·cm": 0.9, "states at the Fermi level, per eV and atom": 0.33, "the perfect crystal's states there": 0.26}, "PBEsol": {"the residual resistivity, in µΩ·cm": 71.6, "the same from each cell alone, µΩ·cm": [77.1, 69.0, 68.6], "the same from η of 0.2 to 0.6 eV, µΩ·cm": 73.9, "the same for the perfect crystal, which should give zero, µΩ·cm": 1.0, "states at the Fermi level, per eV and atom": 0.36, "the perfect crystal's states there": 0.27}, "LDA": {"the residual resistivity, in µΩ·cm": 70.9, "the same from each cell alone, µΩ·cm": [76.5, 68.1, 68.0], "the same from η of 0.2 to 0.6 eV, µΩ·cm": 73.3, "the same for the perfect crystal, which should give zero, µΩ·cm": 0.9, "states at the Fermi level, per eV and atom": 0.36, "the perfect crystal's states there": 0.27}}, "the methods' range, as % of their mean": 6, "the resistivity over the number of defects for each 100 of all the sites, µΩ·cm": {"r²SCAN": 12, "PBEsol": 11, "LDA": 11}, "each element's rough share of the states at the Fermi level within the atoms' spheres, in r²SCAN, %": {"Ni": 79, "Si": 15, "S": 6}, "the relaxed cells, in PBEsol": {"density, g/cm³": 6.09, "the perfect crystal's density, g/cm³": 6.09, "swelling over the perfect crystal with as many sites, % by volume (unsure by 0.5 points or more)": 0.6, "the largest principal strain of any cell against the perfect crystal, at equal volumes, % (unsure by up to 2 points)": 1.6, "rms move of the atoms from their sites, Å": 0.05, "shortest and typical distance from an atom of the first element to the nearest of the second, Å": {"S–S": [2.84, 3.23], "S–Si": [2.67, 2.74], "S–Ni": [2.17, 2.2], "Si–Si": [2.57, 2.64], "Si–Ni": [2.23, 2.27], "Ni–Ni": [2.51, 2.62]}}, "the first cell": {"vectors, Å": [[0.0, 6.71, -11.126], [-10.194, -6.725, -5.571], [-10.186, 6.716, 5.567]], "atoms, Å": [["Si", -14.37, 0.83, -5.11], ["Si", -13.63, 2.52, -2.31], ["Si", -11.11, 2.49, -0.49], ["Si", -11.83, 0.83, -3.25], ["Si", -14.4, 0.84, 0.47], ["Si", -11.08, 9.2, -6.03], ["Si", -11.78, 7.49, -8.85], ["Si", -13.63, 5.88, -7.84], ["Si", -11.13, 5.88, -6.07], ["Si", -11.83, 4.17, -8.79], ["Si", -14.36, 4.21, -5.07], ["Si", -13.7, 5.84, -2.3], ["Si", -11.84, 4.18, -3.29], ["Si", -14.36, 4.22, 0.45], ["Si", -3.5, -0.85, -2.29], ["Si", -11.82, 4.19, 2.29], ["Si", -14.38, 7.56, -5.1], ["Si", -3.48, 2.55, -7.84], ["Si", -11.08, 9.26, -0.48], ["Si", -9.27, -2.46, -5.1], ["Si", -8.54, -0.83, -2.3], ["Si", -6.01, 5.85, -11.64], ["Si", -6.68, -2.44, -3.26], ["Si", -9.28, 0.85, -10.65], ["Si", -8.56, 2.51, -7.88], ["Si", -6.02, 2.52, -6.06], ["Si", -6.75, 0.84, -8.81], ["Si", -9.26, 0.84, -5.08], ["Si", -8.63, 2.48, -2.28], ["Si", -5.99, 2.5, -0.44], ["Si", -6.75, 0.84, -3.25], ["Si", -9.29, 0.81, 0.47], ["Si", -8.57, 9.23, -7.9], ["Si", -6.71, 7.51, -8.86], ["Si", -9.26, 4.17, -10.65], ["Si", -8.54, 5.85, -7.89], ["Si", -6.0, 5.85, -6.06], ["Si", -6.73, 4.19, -8.82], ["Si", -9.31, 4.19, -5.12], ["Si", -8.56, 5.88, -2.31], ["Si", -6.01, 5.88, -0.46], ["Si", -9.2, 4.16, 0.49], ["Si", -8.59, 5.85, 3.25], ["Si", -16.22, 5.9, -11.61], ["Si", -6.73, 4.18, 2.27], ["Si", -9.24, 7.52, -5.1], ["Si", -8.62, 9.18, -2.27], ["Si", -16.17, 2.5, -6.04], ["Si", -6.74, 7.52, -3.24], ["Si", -9.26, 7.6, 0.46], ["Si", -18.76, 2.58, -2.33], ["Si", -16.2, 2.53, -0.42], ["Si", -9.29, 10.89, -5.09], ["Si", -18.79, 5.9, -7.84], ["Si", -16.21, 5.92, -6.02], ["Si", -4.19, 0.87, -5.14], ["Si", -3.48, 2.55, -2.31], ["Si", -4.18, 0.83, 0.45], ["Si", -13.64, 2.51, -13.48], ["Si", -11.11, 2.52, -11.57], ["Si", -11.86, 0.82, -14.34], ["Si", -4.14, 4.16, -10.62], ["Si", -3.48, 5.89, -7.86], ["Si", -11.09, -0.83, -11.63], ["Si", -1.65, 4.19, -8.8], ["Si", -4.15, 4.17, -5.11], ["Si", -13.64, -0.85, -7.88], ["Si", -11.1, -0.82, -6.03], ["Si", -11.83, -2.52, -8.83], ["Si", -14.39, -2.52, -5.09], ["Si", -13.66, -0.86, -2.33], ["Si", -11.1, 5.85, -11.59], ["Si", -11.85, -2.5, -3.23], ["Si", -14.37, 0.77, -10.62], ["Si", -13.69, 2.49, -7.87], ["Si", -11.11, 2.51, -6.04], ["Si", -11.83, 0.83, -8.83], ["Si", -9.1, -5.91, -5.05], ["Si", -6.0, 2.5, -11.55], ["Si", -16.89, 7.51, -8.88], ["Si", -9.24, -2.52, -10.67], ["Si", -8.58, -0.84, -7.86], ["Si", -6.01, -0.84, -6.06], ["Si", -16.93, 4.21, -3.26], ["S", -13.69, 9.22, -7.92], ["S", -14.28, 4.22, -10.66], ["S", -11.19, 5.84, -0.41], ["S", -11.15, 12.56, -5.99], ["S", -11.75, 7.53, -3.22], ["S", -6.18, 9.19, -6.03], ["S", -6.69, 4.18, -3.22], ["S", -16.84, 0.84, -3.23], ["S", -16.87, 4.16, -8.74], ["S", -11.13, -4.19, -5.98], ["S", -1.49, 0.87, -3.21], ["S", -8.64, 2.53, -13.48], ["Ni", -15.25, 0.86, -1.72], ["Ni", -12.79, 2.49, -4.53], ["Ni", -10.25, 2.51, -3.84], ["Ni", -12.71, 0.8, -1.05], ["Ni", -15.24, 7.56, -7.3], ["Ni", -12.77, 2.49, 1.06], ["Ni", -10.26, 2.52, 1.71], ["Ni", -12.69, 7.58, -6.62], ["Ni", -15.24, 4.22, -7.27], ["Ni", -12.8, 5.85, -10.07], ["Ni", -10.23, 5.83, -9.39], ["Ni", -12.7, 4.16, -6.61], ["Ni", -15.25, 4.17, -1.73], ["Ni", -12.8, 5.89, -4.52], ["Ni", -10.25, 5.86, -3.84], ["Ni", -12.67, 4.18, -1.07], ["Ni", -5.03, 4.16, -12.84], ["Ni", -12.82, 5.87, 1.07], ["Ni", -10.22, 5.84, 1.67], ["Ni", -12.68, 10.88, -6.62], ["Ni", -5.04, 0.84, -7.32], ["Ni", -12.77, 9.19, -4.48], ["Ni", -10.24, 9.25, -3.85], ["Ni", -12.69, 7.57, -1.08], ["Ni", -10.14, 4.19, -12.85], ["Ni", -7.68, -0.83, -4.53], ["Ni", -5.12, -0.79, -3.85], ["Ni", -7.58, 4.16, -12.19], ["Ni", -10.15, 0.85, -7.31], ["Ni", -7.69, 2.51, -10.08], ["Ni", -5.13, 2.5, -9.37], ["Ni", -7.6, 0.84, -6.61], ["Ni", -10.16, 0.81, -1.73], ["Ni", -7.7, 2.54, -4.5], ["Ni", -5.15, 2.5, -3.85], ["Ni", -7.59, 0.86, -1.04], ["Ni", -10.12, 7.54, -7.31], ["Ni", -7.7, 2.47, 1.04], ["Ni", -5.14, 2.49, 1.72], ["Ni", -7.58, 7.52, -6.66], ["Ni", -10.15, 4.19, -7.3], ["Ni", -7.68, 5.85, -10.1], ["Ni", -5.13, 5.85, -9.42], ["Ni", -7.6, 4.19, -6.61], ["Ni", -10.14, 4.21, -1.73], ["Ni", -7.69, 5.83, -4.52], ["Ni", -5.15, 5.83, -3.82], ["Ni", -7.61, 4.17, -1.08], ["Ni", -10.15, 10.88, -7.3], ["Ni", -7.7, 5.92, 1.06], ["Ni", -15.35, -0.84, -3.83], ["Ni", -7.6, 10.92, -6.63], ["Ni", -10.15, 7.51, -1.7], ["Ni", -7.73, 9.2, -4.46], ["Ni", -15.35, 2.47, -9.44], ["Ni", -7.59, 7.54, -1.05], ["Ni", -20.23, 0.86, -1.67], ["Ni", -17.86, 2.5, -4.52], ["Ni", -15.33, 2.52, -3.84], ["Ni", -17.79, 0.86, -1.13], ["Ni", -10.12, 10.92, -1.75], ["Ni", -17.87, 5.77, -10.05], ["Ni", -15.33, 5.86, -9.39], ["Ni", -17.79, 4.18, -6.65], ["Ni", -5.03, 0.86, -1.76], ["Ni", -2.59, 2.51, -4.52], ["Ni", -10.24, -4.17, -9.42], ["Ni", -2.5, 0.85, -1.1], ["Ni", -5.05, 7.56, -7.3], ["Ni", -12.76, -4.2, -4.52], ["Ni", -10.22, -4.22, -3.89], ["Ni", -12.72, 0.86, -12.16], ["Ni", -5.04, 4.2, -7.31], ["Ni", -2.58, 5.88, -10.06], ["Ni", -10.22, -0.82, -15.0], ["Ni", -2.48, 4.21, -6.61], ["Ni", -5.07, 4.19, -1.72], ["Ni", -12.77, -0.86, -10.09], ["Ni", -10.23, -0.84, -9.42], ["Ni", -12.68, -2.52, -6.61], ["Ni", -15.27, 4.17, -12.85], ["Ni", -12.8, -0.84, -4.53], ["Ni", -10.24, -0.85, -3.82], ["Ni", -12.7, 4.18, -12.18], ["Ni", -15.24, 0.81, -7.32], ["Ni", -12.82, 2.51, -10.07], ["Ni", -10.25, 2.52, -9.38], ["Ni", -12.69, 0.84, -6.62], ["Ni", -10.15, 0.86, -12.86], ["Ni", -7.69, -4.13, -4.48], ["Ni", -15.33, 2.54, 1.75], ["Ni", -7.6, 0.87, -12.21], ["Ni", -10.15, -2.51, -7.29], ["Ni", -7.7, -0.83, -10.08], ["Ni", -15.34, 5.89, -3.83], ["Ni", -7.6, -2.53, -6.61]]}, "run_times": ["relaxations with the learned potential PET-MAD, and not DFT, 4 runs (192 atoms): 35 to 44 s each on 4 vCPUs (AMD EPYC).", "PBEsol test for moments, in VASP, 4 runs (192 atoms): 892 to 2,137 s each on 32 vCPUs (AMD EPYC).", "PBEsol relaxation, in VASP, 4 runs (192 atoms): 1,299 to 3,381 s each on 32 vCPUs (AMD EPYC).", "r²SCAN single point with optical matrix elements, in VASP, 6 runs (192 atoms): 1,381 to 2,994 s each on 32 vCPUs (AMD EPYC, Intel Xeon).", "PBEsol single point with optical matrix elements, in VASP, 6 runs (192 atoms): 1,241 to 2,435 s each on 32 vCPUs (AMD EPYC).", "LDA single point with optical matrix elements, in VASP, 6 runs (192 atoms): 884 to 2,752 s each on 32 vCPUs (AMD EPYC, Intel Xeon)."]}